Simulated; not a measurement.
{"formula": "ZrRhPdPt", "space_group": "Pmmm", "property": "optical response and colour of a metal", "method": {"name": "r²SCAN", "program": "dft", "known_error": "In our tests on 21 metals, its reflectance near 633 nm missed the measured one by 4 percentage points in the median, but by 19 to 28 in copper, TiN and AuAl₂, and in an earlier test by 38 in VN."}, "notes": ["The spectrum is that of independent particles, without local fields or spin–orbit coupling. The free electrons' damping isn't calculated, but taken as 0.1 eV. The transitions between bands are smeared by 0.1 eV, and their lifetimes, which would smooth peaks and dips, are left out.", "A reflectance is a flat surface's at normal incidence, and the colour is that of its mirror reflection in daylight. They and ε are means over polarisations. The film is free-standing and has that mean ε, and the sunlight is AM1.5G. The sphere is far smaller than the wavelength, and a value for a range is a mean over photon energy.", "The lowest plasmon is taken as the first energy at which ε₁ rises through zero with an ε₂ under 2, or under 5 if that zero is sharp. The strongest peak of energy loss can lie far higher. Over 8 eV ε₁ often grazes zero, so the plasmon can be many eV wide, and another zero could have counted. Its energy hasn't been tested against measurement."], "structure": {"cell": {"a": 3.941, "b": 3.956, "c": 4.045}, "sites": [["Zr", "1a", 0, 0, 0], ["Rh", "1f", 0.5, 0.5, 0], ["Pd", "1g", 0, 0.5, 0.5], ["Pt", "1d", 0.5, 0, 0.5]], "relaxed_in": "r²SCAN", "starting_structure": "a calculated one from the Alexandria database"}, "values": {"unscreened_plasma_energy_of_free_electrons_eV": 4.4, "least_unscreened_plasma_energy_over_polarisations_eV": 4.24, "polarisation_of_plasmon_and_onset": "none, as they are those of the mean ε", "lowest_plasmon_eV": 9.45, "interband_onset_eV": null, "reflectance_percent": {"450 nm": 60, "550 nm": 58, "633 nm": 56, "650 nm": 56}, "permittivity_at_633_nm": {"ε1": 20, "ε2": 31}, "interband_ε2": {"0.5 eV": 20, "0.75 eV": 24, "1 eV": 22, "1.25 eV": 18, "1.5 eV": 16, "2 eV": 31, "3 eV": 32, "5 eV": 9.1}, "colour_CIELAB": {"L*": 81, "a*": -1, "b*": -2, "C*": 2}, "sunlight_absorbed_by_an_opaque_piece_percent": 44, "daylight_through_a_10_nm_film_percent": 12, "width_of_hyperbolic_range_eV": 0.0, "absorption_of_a_small_sphere_in_water_um2_per_um3": {"400 to 700 nm": 7.0, "700 to 1350 nm": 3.9}, "mean_interband_ε2_from_800_to_2500_nm": 20}, "ground_state": {"method": "r²SCAN", "program": "dft", "energy_above_hull_meV_per_atom": 18, "magnetic_order": "none"}, "notes_on_the_results": {"notes": ["The free electrons' plasma energy is 4.40 eV (4.2 along a, 4.3 along b and 4.7 along c). The mean ε₁ first rises through zero at 0.86 eV, but with an ε₂ of 26 that is too damped to count as a plasmon. The lowest zero that is sharp, or has little loss, is the plasmon at 9.45 eV.", "Up to 8 eV, the mean ε₂ of the transitions between bands has a local peak of 36 at 2.4 eV. It is already over 1 at 0.3 eV, the lowest energy that is looked at, so no onset is given. A clear window, in which it stays under 1 just above the plasmon, is looked for only where the plasmon lies under 5 eV.", "Between 0.5 and 5 eV, a small sphere of it in water absorbs with its most prominent peak at 1.28 eV, where its cross-section for each volume is 4.8 μm² per μm³ and ε is 5.0 + 19i for the polarisation that absorbs most. By 5 eV that cross-section has risen further, to 51. The sphere's plasmon needs ε₁ near −3.5 and a small ε₂.", "From 2.37 eV to 2.98 eV, ε₁ is negative for one polarisation and positive for another, and that is the widest of several such stretches. But to count as hyperbolic it has to be larger in size than ε₂ in both, and no such range is 0.05 eV wide. Within that stretch it comes nearest at 2.92 eV, where ε is −2.9 + 36i along a, 3.3 + 37i along b and −0.35 + 24i along c."]}, "run_times": {"this_property": ["r²SCAN single point with independent-particle optics (4 atoms, 896 k-points, 448-point k-mesh for the optics, 73 bands, k·p interpolation between the k-points): 79 s on 4 vCPUs (Intel Xeon)."]}}